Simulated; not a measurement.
{"material": "amorphous Hf₇₃Sr₁₈La₉ oxide", "family": "amorphous high-κ oxides", "design": {"base": "Hf", "second": "La", "second_percent": 9, "third": "Sr", "third_percent": 18, "fourth": null, "fourth_percent": 0, "nitrogen": 0}, "nominal_atomic_percent": {"Hf": 26.31, "La": 3.24, "O": 63.96, "Sr": 6.49}, "method": "The learned potential PET-MAD-S 1.6 cooled 6 melts of about 100 atoms (starting temperature 4400 to 4500 K) at 96 to 99 K/ps, with its pressure corrected to DFT's, to 45% of their starting temperature, and then to 300 K in a few ps. r²SCAN+rVV10 then relaxed each glass's atoms and volume at 0 K. Springs kept the hot anions from pairing. So fast a quench leaves more disorder than a real glass has, and the composition may really crystallise or unmix. VASP then calculated the cells in r²SCAN+rVV10 at one k-point, without spin. A cell counts as relaxed if no force is over 0.15 eV/Å. A learned potential proposes how the ions follow a strain or a field, and directions in which it slides are pinned. That can leave one cell's modulus a fifth too high. The moduli are Voigt's averages, an upper bound. Neighbours are counted within 1.32 times the cation's usual distance to its three nearest anions, and their means are over the cations. The mean bond length averages each kind of bond's median. The formation energy is from the elements' crystals and molecules, whose runs had their own cutoff and k-meshes, with no correction. The electrons' responses are plain r²SCAN's. The spectrum is of independent electrons on a finer mesh, with the empty bands raised by HSE06's shift. Tauc's line is fitted where α is 30,000 to 200,000 per cm, and no gap is given where it ends well below the cells' lowest transitions. The index is at 633 nm, from ε∞ in a finite field, with that spectrum's dispersion.", "check_against_measurements": {"summary": "Against measurements on dense films and bulk glasses of oxides and oxynitrides, this method's mean error, and its root-mean-square error in a change, were: density 1% low and 5% (45 cases); Young's modulus 18% low and 21% (29 cases); index 1% high and 3% (34 cases); dielectric constant κ 3% low and 37% (76 cases); Tauc gap 13% low and 23% (31 cases, and 1 with no value). Over amorphous materials of all sorts, they were 1% high and 2% for 50 bond lengths, and 1% high and 13% for 53 coordination numbers. No formation energy or thermal conductivity was compared.", "properties": {"density": {"bar": "met", "least_change_taken_as_resolved": "12%"}, "Young's modulus": {"bar": "missed, with an error in a change of 21% (23% among films), against a bar of 11% and 64% for predicting no change", "least_change_taken_as_resolved": "26%"}, "refractive index": {"bar": "missed, with an error in a change of 4.1% among films, against a bar of 3.5% and 19% for predicting no change", "least_change_taken_as_resolved": "7%"}, "dielectric constant κ": {"bar": "missed, with an error in a change of 37% (45% among films), against a bar of 15% and 90% for predicting no change", "least_change_taken_as_resolved": "57%"}, "Tauc gap": {"bar": "missed, with an error in a change of 23%, against a bar of 9% and 39% for predicting no change", "least_change_taken_as_resolved": "26%"}, "mean bond length": {"bar": "missed, with an error in a change of 2.7% among films, against a bar of 2% and 22% for predicting no change", "least_change_taken_as_resolved": "4%"}, "mean coordination number": {"bar": "missed, with an error in a change of 13% (15% among films), against a bar of 10% and 69% for predicting no change", "least_change_taken_as_resolved": "17%"}}}, "density_g_per_cm3": {"mean": 8.141, "standard_error": 0.061, "cells": 6}, "youngs_modulus_gpa": {"mean": 113.235, "standard_error": 4.092, "cells": 6}, "refractive_index": {"mean": 2.008, "standard_error": 0.01, "cells": 4}, "static_dielectric_constant": {"mean": 17.445, "standard_error": 0.36, "cells": 4}, "tauc_gap_ev": {"mean": 5.604, "standard_error": 0.011, "cells": 4}, "mean_coordination": {"mean": 6.419, "standard_error": 0.066, "cells": 6}, "mean_bond_length_angstrom": {"mean": 2.236, "standard_error": 0.007, "cells": 6}, "formation_energy_ev_per_atom": {"mean": -3.683, "standard_error": 0.006, "cells": 6}, "reuss_lower_bound_on_youngs_modulus_gpa": 103.633, "neighbours": {"Hf": {"O": {"number": 6.108, "median_distance_angstrom": 2.093}}, "La": {"O": {"number": 7.15, "median_distance_angstrom": 2.49}}, "O": {"Hf": {"number": 2.506, "median_distance_angstrom": 2.093}, "La": {"number": 0.371, "median_distance_angstrom": 2.49}, "Sr": {"number": 0.74, "median_distance_angstrom": 2.594}}, "Sr": {"O": {"number": 7.308, "median_distance_angstrom": 2.594}}}, "spectrum": {"note": "Near and below the gap it includes the defect states that so fast a quench leaves.", "photon_energy_ev": [4.6, 5.1, 5.6, 6.1, 6.6, 7.1, 7.6, 8.1, 8.6], "epsilon_2": [0.0, 0.0, 0.034, 0.42, 1.55, 2.993, 4.159, 4.826, 5.066]}, "notes_on_the_results": {"remarks": ["HSE06's highest filled and lowest empty levels at Γ, which may be a defect's, lie 5.42, 5.29, 5.39, 5.57 eV apart in the cells. It puts the six levels on each side of the gap 1.10 eV further apart, on average, than r²SCAN does.", "Tauc's line is fitted to the cells' mean r²SCAN spectrum of independent electrons, raised by that much, where α is 30,000 to 200,000 cm⁻¹. α first reaches 10,000 cm⁻¹ at 5.75 eV and 100,000 cm⁻¹ at 6.35 eV.", "The cells' own indices are 2.030, 1.998, 2.017, 1.986, and those cells' mean density is 8.107 g/cm³."]}, "run_times": ["melt and quench on the learned potential PET-MAD-S 1.6 (with VASP's single points, to correct its pressure), 6 runs (100 to 102 atoms): 7,534 to 17,167 s each on 4 vCPUs (AMD EPYC, Intel Xeon).", "r²SCAN+rVV10 relaxation in VASP, 6 runs (100 to 102 atoms): 457 to 2,252 s each on 16 vCPUs (AMD EPYC).", "r²SCAN response to a field in VASP, 4 runs (100 to 102 atoms): 1,398 to 3,715 s each on 16 vCPUs (AMD EPYC, Intel Xeon).", "r²SCAN+rVV10 force constants in VASP, 4 runs (100 to 102 atoms): 951 to 1,701 s each on 16 vCPUs (AMD EPYC).", "r²SCAN+rVV10 elastic constants in VASP, 6 runs (100 to 102 atoms): 1,255 to 2,387 s each on 16 vCPUs (AMD EPYC, Intel Xeon).", "HSE06 levels in VASP, 4 runs (100 to 102 atoms): 287 to 465 s each on 16 vCPUs (AMD EPYC, Intel Xeon).", "r²SCAN optical spectrum in VASP, 4 runs (100 to 102 atoms): 614 to 1,346 s each on 16 vCPUs (AMD EPYC, Intel Xeon)."]}